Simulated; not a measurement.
{"formula": "Zn7P10", "space_group": "Fdd2", "property": "point defect", "of": {"defect": "P vacancy", "site": ["P", "16b", 0.0439, 0.4402, 0.8615]}, "method": {"name": "HSE06 supercell at one k-point, with the atoms held where r²SCAN left them after a search in PBEsol, and corrected for its size", "program": "VASP 6.6.1, with our DFT code for the band gap and the permittivities, and pydefect 0.10.1 for the correction"}, "notes": ["The remaining notes are on the crystal's structure and ground state.", "The gap in r²SCAN is typically 20 to 30% too narrow, by our tests."], "caution": "Some of these results are doubtful; see the notes after them.", "structure": {"cell": {"a": 21.507, "b": 26.074, "c": 4.36}, "sites": [["Zn", "8a", 0, 0, 0], ["Zn", "16b", 0.0002, 0.2019, 0.4709], ["Zn", "16b", 0.1117, 0.2896, 0.6666], ["Zn", "16b", 0.1204, 0.4226, 0.2698], ["P", "16b", 0.036, 0.1376, 0.821], ["P", "16b", 0.0416, 0.0611, 0.6375], ["P", "16b", 0.0439, 0.4402, 0.8615], ["P", "16b", 0.0497, 0.3696, 0.5967], ["P", "16b", 0.0798, 0.2482, 0.2149]], "relaxed_in": "r²SCAN", "starting_structure": "a calculated one from the Materials Cloud three-dimensional crystals database, as copied in the data set Massive Atomic Diversity"}, "values": {"host_band_gap_eV": 2.12, "stable_charges": [1, -1], "further_charges_may_be_stable": true, "transition_levels": [{"charges": "+1/-1", "above_valence_band_eV": 0.99, "below_conduction_band_eV": 1.12}]}, "ground_state": {"method": "r²SCAN", "program": "our DFT code", "energy_above_hull_meV_per_atom": 71, "magnetic_order": "none"}, "notes_on_the_results": {"notes": ["Charges from +3 to −1 were calculated, in a supercell of 102 atoms whose images lie 12.6 Å apart. There, at one mean-value k-point, away from Γ, VASP relaxed 16 defect structures with PBEsol, and then, with r²SCAN, the best at each charge that the defect held. A relaxation stops, often at its first step in the second functional, once it is predicted to gain under 4 meV more in the first or 8 meV in the second, and that gain is counted. One that runs out of steps may have up to 50 meV left. The size correction (after Kumagai and Oba) uses a static permittivity of 18 to 20 by axis. Of three sites it is on the one that is lowest at a charge of +1, by 0.12 and 0.38 eV in PBEsol. Its other charges were started only there, and on another site its levels may differ. Of the five sites that P has, only three were calculated.", "VASP then ran HSE06 on four of the defect's structures and on the perfect cell, with the atoms held. Those are the states that were stable in r²SCAN or might become so, and the hybrid hasn't tested any other charge. The valence-band top is the perfect cell's highest level, moved by r²SCAN's step from its k-point to the true top, and the gap of 2.1 eV is HSE06's by our DFT code.", "As the Fermi level rises through the gap, the defect's charge seems to go from +1 to −1. (+1/−1) lies 0.99 eV above the valence-band top and 1.12 eV below the conduction-band bottom. It takes more than one electron at once (negative U), and there the charge 0 lies 0.22 eV higher.", "Counting from the valence-band top, the study from r²SCAN's energies, in the same gap, has (+1/−1) at 0.93 eV.", "At a charge of +1, its 2 nearest P (at first 2.19 Å away) move about 0.55 Å inwards, and its 2 nearest Zn (at first 2.41 to 2.47 Å away) move about 0.5 Å outwards, and two P have formed a bond of 2.34 Å. At a charge of −1, its 2 nearest P (at first 2.19 Å away) move about 0.1 Å inwards, and its 2 nearest Zn (at first 2.41 to 2.47 Å away) move by up to 0.5 Å outwards and 0.2 Å inwards.", "The study in r²SCAN has these doubts, which the hybrid hasn't tested. A separate search, for the crystal's doping limits, found this defect lower, with a formation energy at the valence-band top of −0.53 eV at a charge of +3 and 6.12 eV at −3, though perhaps on another site. So a stable charge or a level may be missing or wrong here."], "on_the_method": {"known_error": "This sort of defect wasn't checked systematically, but donors' levels deeper than 0.1 eV were 0.3 eV from measured ones on average, and anion vacancies' 0.5 eV."}}, "run_times": {"this_property": ["Our DFT code, r²SCAN single point (34 atoms, 24 k-points): 27 s on 4 vCPUs (AMD EPYC).", "Our DFT code, HSE06 single point with band energies (34 atoms, 24 k-points, bands at 4 k-points): 5.6 min on 32 vCPUs (AMD EPYC).", "Our DFT code, r²SCAN single point with band energies (34 atoms, 40 k-points, bands at 4 k-points): 17 s on 16 vCPUs (AMD EPYC).", "Our DFT code, r²SCAN DFPT Γ-point phonons, permittivity and Born charges with their ground state (34 atoms, 36 k-points, 243-point k-mesh for the density and further k-points of its own for the field's response): 6.6 min on 16 vCPUs (AMD EPYC).", "pydefect, finite-size charge corrections, 34 runs: 2 to 6 s each on 4 vCPUs, summing to 91 s.", "Its runs, timed or not, include those on the perfect crystal, and the semilocal search for the defect's structures."]}}